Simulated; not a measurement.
{"formula": "Nb3NiSi3", "space_group": "C2/m", "property": "plasma frequency and Fermi velocity", "method": {"name": "r²SCAN", "program": "The DFT code and BoltzTraP2 26.3.1", "known_error": "In our tests on 28 metals, its plasma frequencies missed the measured ones by 13% in the median and were mostly too high, most of all in the magnets Fe and FeSn, at 1.7 and 2.6 times the measured."}, "notes": ["BoltzTraP2 interpolated the bands from 853 irreducible k-points. The sums over the Fermi surface are at 300 K, without spin–orbit coupling. The plasma frequency is Drude's, unscreened. All electrons are taken to have one mean free path λ, which isn't calculated. Correlations that make electrons heavier are left out."], "values": {"plasma_frequency_eV": 2.77, "rms_fermi_velocity_1e5_m_per_s": 2.88, "resistivity_times_mean_free_path_1e-16_ohm_m2": 20.4, "lowest_plasma_frequency_eV": 2.44, "highest_plasma_frequency_eV": 3.0, "resistivity_times_mean_free_path_along_best_axis_1e-16_ohm_m2": 16.3, "resistivity_times_mean_free_path_along_worst_axis_1e-16_ohm_m2": 26.7}, "structure": {"cell": {"a": 9.554, "b": 3.642, "c": 12.456, "beta": 110.24}, "sites": [["Nb", "4i", 0.0094, 0, 0.3756], ["Nb", "4i", 0.1063, 0, 0.921], ["Nb", "4i", 0.2487, 0, 0.2259], ["Ni", "4i", 0.2679, 0, 0.6045], ["Si", "4i", 0.364, 0, 0.4581], ["Si", "4i", 0.3823, 0, 0.9242], ["Si", "4i", 0.467, 0, 0.7661]], "relaxed_in": "r²SCAN", "starting_structure": "a calculated one from the Alexandria database"}, "ground_state": {"method": "r²SCAN", "program": "dft", "energy_above_hull_meV_per_atom": 42, "magnetic_order": "none"}, "notes_on_the_results": {"notes": ["The plasma frequency is 3.00 eV at 19° from a, 2.84 at 19° from the normal to the ab plane and 2.44 along b, with a root mean square of 2.77. On their own k-mesh, these sums have 0.51 states per eV and atom at the Fermi level.", "The resistivity times λ is 16.3 × 10⁻¹⁶ Ω m² at 11° from a, 20.7 at 11° from the normal to the ab plane and 26.7 along b, with a harmonic mean of 20.4."]}, "run_times": {"this_property": ["r²SCAN single point with band energies, 5 runs (14 atoms, 288 k-points): from 12 s (bands at 121 k-points) to 29 s (bands at 320 k-points) on 16 vCPUs (AMD EPYC), summing to 1.9 min.", "BoltzTraP2, band interpolation and Boltzmann transport, 3 runs (14 atoms, 6 bands): from 3 s (121 irreducible k-points) to 5 s (853 irreducible k-points) on 4 vCPUs (AMD EPYC), summing to 11 s.", "Together these used 31 vCPU-minutes."]}}